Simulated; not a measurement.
{"formula": "MgCdS2", "space_group": "I-42d", "property": "effective masses", "method": {"name": "r²SCAN without spin–orbit coupling or phonons, as the bare bands' conductivity masses, averaged over each edge's carriers at 300 K", "program": "The DFT code and BoltzTraP2 26.3.1", "known_error": "In our tests against HSE06 with spin–orbit coupling, r²SCAN's mean masses were 8% off for the electrons of 12 semiconductors and 13% off for the holes of nine, which were mostly too light."}, "notes": ["A carrier's mass is the harmonic mean over directions.", "The distance to the next band is the least at one k-point, among the states within 0.1 eV of the edge.", "The remaining notes are on the crystal's structure and ground state.", "The gap in r²SCAN is typically 20 to 30% too narrow, by our tests."], "values": {"electron_mass_mₑ": 0.25, "electron_masses_by_direction_mₑ": {"in the ab plane": 0.25, "along c": 0.26}, "electron_density_of_states_mass_mₑ": 0.25, "effective_density_of_conduction_states_at_300_K_per_cm3": 3.1e+18, "conduction_bottom_at": "Γ", "distance_to_the_next_conduction_band_eV": 1.33, "hole_mass_mₑ": 1.3, "hole_masses_by_direction_mₑ": {"in the ab plane": 1.3, "along c": 1.3}, "hole_density_of_states_mass_mₑ": 2.4, "effective_density_of_valence_states_at_300_K_per_cm3": 9.4e+19, "valence_top_at": "Γ", "distance_to_the_next_valence_band_eV": 0.0}, "structure": {"cell": {"a": 5.763, "c": 11.54}, "sites": [["Mg", "4a", 0, 0, 0], ["Cd", "4b", 0, 0, 0.5], ["S", "8d", 0.2351, 0.25, 0.125]], "relaxed_in": "r²SCAN", "starting_structure": "a calculated one from the Alexandria database"}, "ground_state": {"method": "r²SCAN", "program": "dft", "energy_above_hull_meV_per_atom": 16, "magnetic_order": "none"}, "run_times": {"this_property": ["r²SCAN single point with band energies, 2 runs (8 atoms, 75 k-points): 11 s (bands at 30 k-points) and 27 s (bands at 146 k-points) on 4 vCPUs (AMD EPYC).", "r²SCAN single point with band energies, 4 runs (8 atoms, 75 k-points): from 10 s (bands at 165 k-points) to 16 s (bands at 250 k-points) on 16 vCPUs (AMD EPYC), summing to 53 s.", "BoltzTraP2, band interpolation and Boltzmann transport (8 atoms, 5 bands, 567 irreducible k-points): 15 s on 4 vCPUs (AMD EPYC).", "Together these used 18 vCPU-minutes."]}}